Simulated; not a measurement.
{"formula": "PbMgS2", "space_group": "R-3m", "property": "spin–orbit splittings at the band edges", "method": {"name": "r²SCAN with spin–orbit coupling", "program": "dft", "known_error": "In our tests on 11 semiconductors with no atom heavier than tellurium, r²SCAN's split-off energies were typically 5% under the measured ones (in Carrier and Wei, arXiv:cond-mat/0403409), while its gaps are usually too narrow, and its spin splittings have had only one test against measurement (Sakano et al., arXiv:1205.3005)."}, "notes": ["The bands, and so the gap, were made self-consistent with spin–orbit coupling, with no atom moved.", "The crystal has an inversion, which with time reversal keeps every level twofold, so no band's spins are split.", "Coordinates of k are in the reciprocal axes of the conventional cell.", "The remaining notes are on the crystal's structure and ground state.", "Without spin–orbit coupling, the gap in r²SCAN of a compound of Pb, Bi or Po can be far wider than the real one, as it is in PbTe and Bi₂Te₃.", "With spin–orbit coupling a gap in r²SCAN is usually too narrow, so it needn't be nearer the real one than the gap without."], "values": {"r²SCAN_gap_without_the_coupling_eV": 1.14, "r²SCAN_gap_with_the_coupling_eV": 0.92, "valence_top_at": "zone-boundary point k = (0, 0, 1.5)", "conduction_bottom_at": "zone-boundary point k = (0, 0.5, 1)", "valence_spin_splitting_meV": 0, "valence_spin_splitting_coefficient_α_eV_Å": 0, "conduction_spin_splitting_meV": 0, "conduction_spin_splitting_coefficient_α_eV_Å": 0}, "structure": {"cell": {"a": 3.925, "c": 19.831}, "sites": [["Pb", "3a", 0, 0, 0], ["Mg", "3b", 0, 0, 0.5], ["S", "6c", 0, 0, 0.2374]], "relaxed_in": "r²SCAN", "starting_structure": "a calculated one from the Alexandria database"}, "ground_state": {"method": "r²SCAN", "program": "dft", "energy_above_hull_meV_per_atom": 67, "magnetic_order": "none"}, "notes_on_the_results": {"notes": ["Without the coupling, neither edge is a threefold level that lies clear of the other bands, so no split-off energy is given."]}, "run_times": {"this_property": ["r²SCAN+SOC single point with band energies (4 atoms, 108 k-points, with a search for the band edges over many further k-points): 8 s on 16 vCPUs (Intel Xeon)."]}}